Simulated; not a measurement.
{"formula": "BaPb3Te4", "space_group": "Cmmm", "property": "refractive index and optical absorption", "method": {"name": "r²SCAN with spin–orbit coupling, by independent particles, with the shift that would give HSE06's gap without the coupling, and without excitons, local fields or phonons", "program": "dft", "known_error": "In our tests it missed 15 measured gaps of compounds of Tl, Pb or Bi by 0.4 eV on average, mostly too low, and eight refractive indices were 4% too high."}, "notes": ["Each transition is smeared by 0.1 eV, which limits how well an onset is placed.", "The remaining notes are on the crystal's structure and ground state.", "The ground state's two gaps alone don't show whether spin–orbit coupling has inverted the bands.", "Without spin–orbit coupling, the gap in r²SCAN+rVV10 of a compound of Pb, Bi or Po can be far wider than the real one, as it is in PbTe and Bi₂Te₃.", "With spin–orbit coupling a gap in r²SCAN+rVV10 is usually too narrow, unless the bands are inverted, so it needn't be nearer the real one than the gap without."], "values": {"refractive_index_at_long_wavelengths": 4.25, "electronic_permittivity": 18.0, "refractive_index_at_589_nm": 4.6, "refractive_index_at_589_nm_by_polarisation": {"along a": 4.54, "along b": 4.82, "along c": 4.46}, "birefringence_at_long_wavelengths": 0.163, "birefringence_at_589_nm": 0.368, "abbe_number": null, "onset_of_direct_absorption_at_1_per_μm_eV": 0.67, "onset_above_band_gap_eV": 0.19, "onset_of_direct_absorption_at_10_per_μm_eV": 1.28, "direct_absorption_at_589_nm_per_μm": 65, "efficiency_of_an_ideal_solar_cell_0.5_μm_thick_by_direct_absorption_percent": 12.7}, "structure": {"cell": {"a": 9.391, "b": 13.263, "c": 4.683}, "sites": [["Ba", "2a", 0, 0, 0], ["Pb", "2b", 0.5, 0, 0], ["Pb", "4f", 0.25, 0.25, 0.5], ["Te", "4h", 0.2627, 0, 0.5], ["Te", "4i", 0, 0.2566, 0]], "relaxed_in": "r²SCAN+rVV10", "starting_structure": "a calculated one, made by putting other elements into a structure from the Materials Project or the Crystallography Open Database and relaxing it with the learned potential PET-OMat"}, "ground_state": {"method": "r²SCAN+rVV10", "program": "dft", "energy_above_hull_meV_per_atom": 29, "magnetic_order": "none"}, "notes_on_the_results": {"notes": ["Every transition is moved up by 0.14 eV, which without the coupling would make the least direct gap 1.50 eV, as in HSE06. The coupling narrows r²SCAN's least direct gap by 0.98 eV, to 0.39 eV, which the shift makes 0.52 eV. It narrows r²SCAN's band gap by 1.01 eV, and the same change turns the 1.49 eV in HSE06 into 0.48 eV.", "Some polarisation reaches 1 per μm at 0.65 eV, and at 0.76 eV all of them do, a spread of 0.11 eV. By axis, it is first reached at 0.65 eV along a, 0.76 eV along b and 0.67 eV along c.", "Up to 8 eV, the mean ε₂, smoothed by 0.1 eV, has a peak of 27 at 2.1 eV.", "Light of 589 nm lies above the direct gap, so the index there is the real part of a complex one, which we haven't tested and which can change fast with the wavelength. The mean index doesn't rise from 656 nm to 486, where it is 5.12 and 2.95, so it has no Abbe number.", "Sunlight (AM1.5G) offers 66.8 mA/cm² above the band gap of 0.48 eV, of which a film 500 nm thick on a mirror, with no reflection at its front, absorbs 61.1. With only the radiative loss of a perfect absorber with that gap, a film's efficiency would be 12.7%.", "Without the coupling, by the same functional and shift, absorption would reach 1 per μm at 1.65 eV, which is 0.16 eV above its band gap of 1.49 eV; at 589 nm the absorption would be 24 per μm and the index 5.86; a film's efficiency would be 27.5%."]}, "run_times": {"this_property": ["r²SCAN single point, 2 runs (8 atoms): 4 s (32 k-points) and 20 s (120 k-points) on 4 vCPUs (Intel Xeon).", "r²SCAN single point with band energies, 2 runs (8 atoms, 32 k-points): 10 s (bands at 79 k-points) and 17 s (bands at 69 k-points) on 4 vCPUs.", "HSE06 single point with band energies (8 atoms, 54 k-points, bands at 7 k-points): 24 s on 16 vCPUs (AMD EPYC).", "r²SCAN+SOC single point with band energies (8 atoms, 32 k-points, with a search for the band edges over many further k-points): 14 s on 16 vCPUs (AMD EPYC).", "r²SCAN+SOC single point with independent-particle optics (8 atoms, 105 k-points, 2,835-point k-mesh for the optics, 226 bands): 4.9 min on 16 vCPUs (AMD EPYC).", "r²SCAN single point with independent-particle optics (8 atoms, 105 k-points, 2,835-point k-mesh for the optics, 113 bands): 52 s on 16 vCPUs (AMD EPYC).", "r²SCAN single point with independent-particle optics (8 atoms, 54 k-points, 113 bands, k·p interpolation between the k-points): 46 s on 4 vCPUs (Intel Xeon).", "Together these used 1.8 vCPU-hours."]}}